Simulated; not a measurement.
{"material": "amorphous Si₈₆C₁₄ at 2.503 g/cm³", "nominal_atomic_percent": {"C": 14.0, "Si": 86.0}, "how_its_cells_were_made": "Learned potentials (NEPs) cooled 6 melts of about 100 atoms (starting temperature 2900 to 3200 K) at 6.4 to 28 K/ps, at the stated density. Of several coolings of each, the amorphous one of lowest energy was annealed by the learned potential PET-MAD. The amorphous ones were 1 from NEP89 and 5 from the NEP fitted to PBEsol. VASP, in r²SCAN+rVV10 without spin, then relaxed each glass's atoms at 0 K. Springs hindered gas molecules from forming while it was hot. The density is an input. So fast a quench leaves far more dangling bonds than a real film has, and the composition may really crystallise or unmix.", "cells": 6, "density": {"method": "It's an input.", "g_per_cm3": 2.5}, "pressure": {"method": "The static pressure at that density, in r²SCAN+rVV10 by our DFT code.", "known_error": "It was within 1.5 GPa of VASP's in 19 films. It depends on the quench, and isn't a prediction of a deposited film's stress.", "gpa": -0.1}, "thermal_conductivity": {"method": "Calculated by the harmonic theory of Allen and Feldman, in r²SCAN+rVV10 without spin, by our plane-wave PAW DFT code. That relaxed each cell's atoms again at its volume, to 0.003 eV/Å, and found its force constants by perturbation theory, at 500 eV and the k-point (¼, ¼, ¼). They were interpolated to 4×4×4 wavevectors. The long-ranged forces of the Born charges are left out in every cell, where the filled and empty levels at that k-point, which may be a defect's, lie within 0.5 eV, and the levels there are smeared by 0.05 eV. A mode's diffusivity sums its couplings to the others by the heat flux, and we gave that sum's delta function a Gaussian's standard deviation of 1.2 meV, which is four spacings of the lower half of the modes. The modes have Bose–Einstein statistics, and the structure is frozen at every temperature. Anharmonicity, the long free paths of sound waves, any electrons' heat and a film's interfaces are left out.", "known_error": "It failed its check, and can read far too low. For 17 films of silicon nitride, silicon and carbon at room temperature, it gave a median 0.7 of the measured value, and 0.4 to 1.0 for eight in ten. It told them apart no better than one constant does. Hydrogenated silicon came out at a third of the measured value, and a bulk diamond-like carbon at under a tenth. Three carbon films read 0.8 to 1.5 at room temperature, and 0.4 to 0.9 at 100 K.", "numerical_tests": "In tests on ten networks' cells, more k-points moved the value at 300 K by 1% or less, and the Born charges' forces by up to 3%. Twice the atoms raised silicon's by 11%. VASP's force constants, with our own sum, agreed within about 1% in one cell.", "cautions": ["Some of these results are doubtful; see the notes after them."], "at_300_k_w_per_m_k": 0.752, "its_standard_error_over_the_cells": 0.01, "by_cell_at_300_k_w_per_m_k": {"1": 0.766, "2": 0.753, "3": 0.768, "4": 0.718, "5": 0.712, "6": 0.797}, "thermal_diffusivity_at_300_k_mm2_per_s": 0.411, "by_temperature_w_per_m_k": {"100 K": 0.417, "150 K": 0.57, "200 K": 0.662, "250 K": 0.717, "300 K": 0.752, "400 K": 0.792, "500 K": 0.812, "600 K": 0.823}, "notes_on_the_results": {"cautions": ["In cell 6, halving or doubling the Gaussian changes the value at 300 K by 12%.", "In every cell, halving or doubling the Gaussian changes the value at 100 K by 13 to 20%."]}}, "minimum_thermal_conductivity": {"method": "Cahill and Pohl's formula, for comparison, with the speeds of sound from Voigt's averages of VASP's r²SCAN+rVV10 elastic constants. For those a learned potential proposed how the ions follow a strain.", "known_error": "For 17 films, the value at 300 K was a median 0.75 of the measured one, and 0.55 to 1.5 for eight in ten. It told them apart no better than one constant does.", "longitudinal_and_transverse_speeds_km_per_s": [8.12, 4.73], "at_300_k_w_per_m_k": 1.2, "at_high_temperature_w_per_m_k": 1.5}, "thermodynamics": {"method": "Our harmonic sums over the same r²SCAN+rVV10 modes of our DFT code, at constant volume.", "known_error": "They weren't checked against measurements. They leave out anharmonicity, expansion, the glass transition and the configurational entropy.", "heat_capacity_j_per_g_k": {"100 K": 0.269, "150 K": 0.438, "200 K": 0.569, "250 K": 0.663, "300 K": 0.731, "400 K": 0.816, "500 K": 0.863, "600 K": 0.892}, "vibrational_entropy_at_300_k_j_per_k_and_mole_of_atoms": 18.0, "zero_point_energy_mev_per_atom": 69.0}, "vibrations": {"method": "Our sums over the same harmonic r²SCAN+rVV10 modes and Allen–Feldman diffusivities of our DFT code, with the cells pooled. A participation ratio is 1 where all atoms share a mode's energy equally.", "known_error": "They weren't checked against measurements. In four cells of various glasses, VASP's wavenumbers agreed within about 5 cm⁻¹ (root mean square). So small a cell describes the lowest band poorly, and overstates a localised mode's participation ratio.", "columns": ["per cent of the modes", "their mean diffusivity in mm²/s", "per cent of the conductivity at 300 K", "their mean participation ratio at Γ"], "by_wavenumber_per_cm": {"0 to 50": [0.2, 5.759, 4.0, null], "50 to 100": [2.9, 1.392, 12.7, 0.33], "100 to 150": [10.2, 0.589, 18.7, 0.45], "150 to 200": [11.9, 0.491, 17.8, 0.48], "200 to 250": [7.3, 0.549, 11.7, 0.46], "250 to 300": [6.9, 0.526, 10.2, 0.46], "300 to 350": [8.0, 0.424, 9.0, 0.44], "350 to 400": [8.9, 0.298, 6.5, 0.43], "400 to 450": [10.9, 0.2, 5.0, 0.39], "450 to 500": [11.6, 0.136, 3.4, 0.33], "500 to 550": [6.6, 0.064, 0.8, 0.18], "550 to 600": [1.7, 0.012, 0.0, 0.06], "600 to 650": [2.3, 0.016, 0.1, 0.05], "650 to 700": [2.5, 0.019, 0.1, 0.06], "700 to 750": [3.2, 0.019, 0.1, 0.06], "750 to 800": [2.3, 0.016, 0.0, 0.06], "800 to 850": [1.3, 0.008, 0.0, 0.04], "850 to 900": [0.8, 0.012, 0.0, 0.03], "900 to 950": [0.3, 0.007, 0.0, 0.04], "950 to 1000": [0.1, 0.007, 0.0, 0.02], "1000 to 1050": [0.1, 0.0, 0.0, 0.02]}}, "run_times": ["r²SCAN+rVV10 relaxation, perturbation theory and Allen–Feldman sums in our DFT code, 6 runs (100 atoms): 445 to 666 s each on 16 vCPUs (AMD EPYC)."]}